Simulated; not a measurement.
{"formula": "GaP2O6F", "space_group": "C2/c", "property": "electric field gradients and quadrupole couplings", "method": {"name": "r²SCAN", "program": "dft", "known_error": "In our tests on 74 crystals, 83 quadrupole couplings of various elements lay typically 10% from the measured ones, and within 25% four times in five, though small ones can be far off."}, "notes": ["The gradients are for atoms at rest. Vzz is the tensor's principal value of largest size. A coupling is the size of eQVzz/h, for the isotope's tabulated quadrupole moment Q (Stone, IAEA, INDC(NDS)-0833, 2021). A site's number counts its element's sites in the structure's order.", "The remaining notes are on the crystal's structure and ground state.", "The gap in r²SCAN is typically 20 to 30% too narrow, by our tests."], "caution": "Some of these results are doubtful; see the notes after them.", "structure": {"cell": {"a": 10.956, "b": 11.875, "c": 4.208, "beta": 111.11}, "sites": [["Ga", "4e", 0, 0.2237, 0.25], ["P", "8f", 0.2322, 0.4203, 0.5541], ["O", "8f", 0.1279, 0.1073, 0.369], ["O", "8f", 0.1324, 0.3369, 0.3649], ["O", "8f", 0.2045, 0.4575, 0.8809], ["F", "4e", 0, 0.774, 0.25]], "relaxed_in": "r²SCAN", "starting_structure": "a calculated one from the Alexandria database"}, "values": {"sites": {"Ga": {"Vzz_1e21_V_per_m2": 8.89, "asymmetry": 0.08, "Vzz_axis": "along c (towards a neighbouring F)", "isotope": "69Ga", "quadrupole_coupling_size_MHz": 36.8, "highest_NQR_line_MHz": 18.4}, "P": {"Vzz_1e21_V_per_m2": -5.39, "asymmetry": 0.95}, "O1": {"Vzz_1e21_V_per_m2": 11.0, "asymmetry": 0.18, "isotope": "17O", "quadrupole_coupling_size_MHz": 6.81, "highest_NQR_line_MHz": 2.03}, "O2": {"Vzz_1e21_V_per_m2": 11.9, "asymmetry": 0.19, "isotope": "17O", "quadrupole_coupling_size_MHz": 7.34, "highest_NQR_line_MHz": 2.19}, "O3": {"Vzz_1e21_V_per_m2": 12.9, "asymmetry": 0.48, "isotope": "17O", "quadrupole_coupling_size_MHz": 7.98, "highest_NQR_line_MHz": 2.3}, "F": {"Vzz_1e21_V_per_m2": 15.3, "asymmetry": 0.05}}}, "ground_state": {"method": "r²SCAN", "program": "dft", "energy_above_hull_meV_per_atom": 73, "magnetic_order": "none"}, "notes_on_the_results": {"notes": ["By Löwdin's projections, Ga's p orbital along the axis of Vzz holds 0.34 electrons, and the two across it 0.41 each on average. These counts move charge from anions to cations, so they compare only between sites with like neighbours, and to about 0.03 electron. In our tests an imbalance of under 0.2 electron followed the gradient poorly.", "Where the asymmetry is near 1, Vzz's sign and axis say little."]}, "run_times": {"this_property": ["r²SCAN single point with electric field gradients (20 atoms, 160 k-points): 8 s on 16 vCPUs (AMD EPYC).", "r²SCAN single point (20 atoms, 160 k-points): 10 s on 16 vCPUs (AMD EPYC).", "Together these used 4.8 vCPU-minutes."]}}